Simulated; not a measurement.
{"material": "amorphous Ge₀.₈Hf₀.₂O₂ on GaN", "family": "amorphous insulators on GaN and silicon carbide", "design": {"channel": "GaN", "host": "Ge", "guest": "Hf", "share": 0.2, "nitrogen": 0}, "what": "one periodic stack of amorphous Ge₀.₈Hf₀.₂O₂ and GaN(0001), with two interfaces", "formula": "Ga120Hf8Ge32H18N120O89", "method": "Quenched from the melt with the learned potential PET-MAD, and partly relaxed in r²SCAN with the channel's inner planes held. The barriers use this stack's line-up, HSE06 edges for the channel, and dielectric-dependent PBE0 edges for the vibrating glass. The channel is two mirrored halves, whose backs are capped with hydrogen and face each other across a gap.", "check_against_measurements": {"summary": "Barriers for holes were compared with 18 photoemission values from three groups, mostly of simple oxides on GaN. A change of insulator within one group's values was 0.63 eV off, against 1.03 eV for predicting no change, but among the metal oxides alone it was hardly better than predicting no change. Barriers for electrons failed the same check (1.6 eV off, no better than no change), and oxynitrides, the interface's own dipole and the other properties are unchecked.", "properties": {"barrier for holes": {"bar": "missed, with an error in a change of 0.63 eV, where 0.5 was allowed and predicting no change gives 1.03", "least_change_taken_as_resolved": "0.65 eV"}}, "failed": {"barrier for electrons": "an error in a change of 1.63 eV, against a bar of 0.50 and 1.60 for predicting no change"}}, "known_limit": "Against 12 measured cases on GaN and SiC, ten of this method's conduction edges were within about 0.8 eV, as often high as low. MgO's was about 3 eV too low, and that of an oxide of Al and Ti 1.5 eV too high. So a change in the barrier for electrons between insulators was no better than predicting none.", "caveats": ["By our own rule, a cell is partly crystallised if its cations' strongest Bragg peak is over half a perfect crystal's. Glassy ones have 0.15 to 0.4 of it, and some lie between.", "The hybrid's gaps of these glasses can miss those of real films by about 2 eV either way. Silica's is 9.9 eV against a measured 8.9 (Afanas'ev and Stesmans, 2000), and MgO's barriers on GaN are 2.3 eV for holes and 0.1 for electrons, against a measured 1.2 and 2.8 (Supardan and colleagues, 2019)."], "quench_ps": 14.4, "partly_crystallised": false, "strongest_bragg_peak_of_the_cations": 0.233, "barriers_ev": {"electrons": 1.865, "holes": 1.536}, "r2scan_gap_at_one_k_point_ev": 2.325, "largest_force_left_ev_angstrom": 0.132, "structure_from_learned_potential": {"lattice_angstrom": [[9.567, 5.524, 0.0], [-9.567, 5.524, 0.0], [0.0, 0.0, 49.148]], "sites_fractional": [["Ga", 0.9983, 0.4994, 0.5719], ["Ga", 0.1648, 0.8306, 0.5704], ["Ga", 0.0085, 0.0076, 0.5724], ["Ga", 0.1694, 0.3462, 0.5732], ["Ga", 0.3397, 0.6676, 0.5744], ["Ga", 0.3313, 0.167, 0.5654], ["Ga", 0.5006, 0.4963, 0.5728], ["Ga", 0.6704, 0.8325, 0.5683], ["Ga", 0.5056, 0.0024, 0.5701], ["Ga", 0.6685, 0.3346, 0.5698], ["Ga", 0.8351, 0.6716, 0.5715], ["Ga", 0.8336, 0.1675, 0.5689], ["N", 0.1704, 0.6635, 0.5592], ["N", 0.3336, 0.9999, 0.5585], ["N", 0.1698, 0.1779, 0.558], ["N", 0.3404, 0.5043, 0.5588], ["N", 0.5026, 0.8337, 0.5573], ["N", 0.5001, 0.3318, 0.5573], ["N", 0.6659, 0.6626, 0.558], ["N", 0.8392, 0.0012, 0.558], ["N", 0.6677, 0.1693, 0.5564], ["N", 0.835, 0.505, 0.558], ["N", 0.0007, 0.8384, 0.5578], ["N", 0.0016, 0.3368, 0.5576], ["Ga", 0.1677, 0.665, 0.519], ["Ga", 0.3334, 0.9987, 0.5177], ["Ga", 0.1654, 0.1686, 0.5178], ["Ga", 0.3346, 0.5011, 0.5191], ["Ga", 0.4993, 0.8321, 0.5181], ["Ga", 0.5012, 0.3348, 0.5174], ["Ga", 0.6663, 0.6652, 0.5182], ["Ga", 0.8346, 0.0003, 0.518], ["Ga", 0.6667, 0.167, 0.5175], ["Ga", 0.8344, 0.5013, 0.5183], ["Ga", 0.9995, 0.834, 0.5183], ["Ga", 0.001, 0.3347, 0.5182], ["N", 0.0, 0.5, 0.505], ["N", 0.1667, 0.8333, 0.505], ["N", 0.0, 0.0, 0.505], ["N", 0.1667, 0.3333, 0.505], ["N", 0.3333, 0.6667, 0.505], ["N", 0.3333, 0.1667, 0.505], ["N", 0.5, 0.5, 0.505], ["N", 0.6667, 0.8333, 0.505], ["N", 0.5, 0.0, 0.505], ["N", 0.6667, 0.3333, 0.505], ["N", 0.8333, 0.6667, 0.505], ["N", 0.8333, 0.1667, 0.505], ["Ga", 0.0, 0.5, 0.4652], ["Ga", 0.1667, 0.8333, 0.4652], ["Ga", 0.0, 0.0, 0.4652], ["Ga", 0.1667, 0.3333, 0.4652], ["Ga", 0.3333, 0.6667, 0.4652], ["Ga", 0.3333, 0.1667, 0.4652], ["Ga", 0.5, 0.5, 0.4652], ["Ga", 0.6667, 0.8333, 0.4652], ["Ga", 0.5, 0.0, 0.4652], ["Ga", 0.6667, 0.3333, 0.4652], ["Ga", 0.8333, 0.6667, 0.4652], ["Ga", 0.8333, 0.1667, 0.4652], ["N", 0.1667, 0.6667, 0.4522], ["N", 0.3333, 1.0, 0.4522], ["N", 0.1667, 0.1667, 0.4522], ["N", 0.3333, 0.5, 0.4522], ["N", 0.5, 0.8333, 0.4522], ["N", 0.5, 0.3333, 0.4522], ["N", 0.6667, 0.6667, 0.4522], ["N", 0.8333, 1.0, 0.4522], ["N", 0.6667, 0.1667, 0.4522], ["N", 0.8333, 0.5, 0.4522], ["N", 0.0, 0.8333, 0.4522], ["N", 1.0, 0.3333, 0.4522], ["Ga", 0.1667, 0.6667, 0.4123], ["Ga", 0.3333, 1.0, 0.4123], ["Ga", 0.1667, 0.1667, 0.4123], ["Ga", 0.3333, 0.5, 0.4123], ["Ga", 0.5, 0.8333, 0.4123], ["Ga", 0.5, 0.3333, 0.4123], ["Ga", 0.6667, 0.6667, 0.4123], ["Ga", 0.8333, 1.0, 0.4123], ["Ga", 0.6667, 0.1667, 0.4123], ["Ga", 0.8333, 0.5, 0.4123], ["Ga", 0.0, 0.8333, 0.4123], ["Ga", 1.0, 0.3333, 0.4123], ["N", 0.0, 0.5, 0.3993], ["N", 0.1667, 0.8333, 0.3993], ["N", 0.0, 0.0, 0.3993], ["N", 0.1667, 0.3333, 0.3993], ["N", 0.3333, 0.6667, 0.3993], ["N", 0.3333, 0.1667, 0.3993], ["N", 0.5, 0.5, 0.3993], ["N", 0.6667, 0.8333, 0.3993], ["N", 0.5, 0.0, 0.3993], ["N", 0.6667, 0.3333, 0.3993], ["N", 0.8333, 0.6667, 0.3993], ["N", 0.8333, 0.1667, 0.3993], ["Ga", 0.0, 0.5, 0.3595], ["Ga", 0.1667, 0.8333, 0.3595], ["Ga", 0.0, 0.0, 0.3595], ["Ga", 0.1667, 0.3333, 0.3595], ["Ga", 0.3333, 0.6667, 0.3595], ["Ga", 0.3333, 0.1667, 0.3595], ["Ga", 0.5, 0.5, 0.3595], ["Ga", 0.6667, 0.8333, 0.3595], ["Ga", 0.5, 0.0, 0.3595], ["Ga", 0.6667, 0.3333, 0.3595], ["Ga", 0.8333, 0.6667, 0.3595], ["Ga", 0.8333, 0.1667, 0.3595], ["N", 0.1667, 0.6667, 0.3465], ["N", 0.3333, 1.0, 0.3465], ["N", 0.1667, 0.1667, 0.3465], ["N", 0.3333, 0.5, 0.3465], ["N", 0.5, 0.8333, 0.3465], ["N", 0.5, 0.3333, 0.3465], ["N", 0.6667, 0.6667, 0.3465], ["N", 0.8333, 1.0, 0.3465], ["N", 0.6667, 0.1667, 0.3465], ["N", 0.8333, 0.5, 0.3465], ["N", 0.0, 0.8333, 0.3465], ["N", 1.0, 0.3333, 0.3465], ["H", 0.3333, 1.0, 0.3257], ["H", 0.1667, 0.1667, 0.3257], ["H", 0.3333, 0.5, 0.3257], ["H", 0.5, 0.8333, 0.3257], ["H", 0.6667, 0.6667, 0.3257], ["H", 0.6667, 0.1667, 0.3257], ["H", 0.8333, 0.5, 0.3257], ["H", 0.0, 0.8333, 0.3257], ["H", 1.0, 0.3333, 0.3257], ["Ga", 0.9956, 0.494, 0.0004], ["Ga", 0.1636, 0.8308, 0.0003], ["Ga", 1.0, 0.9964, 0.0014], ["Ga", 0.1653, 0.3292, 0.9988], ["Ga", 0.3349, 0.6671, 0.9995], ["Ga", 0.3375, 0.1666, 0.9971], ["Ga", 0.5012, 0.5045, 0.9979], ["Ga", 0.6675, 0.8355, 0.0026], ["Ga", 0.4979, 0.9964, 0.0004], ["Ga", 0.6634, 0.3315, 0.9998], ["Ga", 0.8293, 0.6636, 0.0044], ["Ga", 0.835, 0.1643, 0.0001], ["N", 0.1649, 0.6635, 0.0121], ["N", 0.3303, 0.9991, 0.0128], ["N", 0.1708, 0.1643, 0.0123], ["N", 0.331, 0.4983, 0.0116], ["N", 0.4966, 0.8317, 0.0144], ["N", 0.4997, 0.3359, 0.0115], ["N", 0.6636, 0.6654, 0.0144], ["N", 0.8364, 1.0, 0.0146], ["N", 0.666, 0.1662, 0.0116], ["N", 0.8286, 0.4938, 0.0141], ["N", 0.0001, 0.8311, 0.0139], ["N", 0.0013, 0.3318, 0.0134], ["Ga", 0.1669, 0.6662, 0.0523], ["Ga", 0.3328, 0.0006, 0.0524], ["Ga", 0.1682, 0.1669, 0.0521], ["Ga", 0.333, 0.4997, 0.0519], ["Ga", 0.499, 0.833, 0.0533], ["Ga", 0.4996, 0.3339, 0.0519], ["Ga", 0.6651, 0.666, 0.0535], ["Ga", 0.834, 0.0003, 0.0535], ["Ga", 0.6669, 0.1667, 0.0523], ["Ga", 0.8327, 0.4981, 0.0534], ["Ga", 0.001, 0.834, 0.0535], ["Ga", 0.0008, 0.3331, 0.0526], ["N", 0.0, 0.5, 0.0659], ["N", 0.1667, 0.8333, 0.0659], ["N", 0.0, 0.0, 0.0659], ["N", 0.1667, 0.3333, 0.0659], ["N", 0.3333, 0.6667, 0.0659], ["N", 0.3333, 0.1667, 0.0659], ["N", 0.5, 0.5, 0.0659], ["N", 0.6667, 0.8333, 0.0659], ["N", 0.5, 0.0, 0.0659], ["N", 0.6667, 0.3333, 0.0659], ["N", 0.8333, 0.6667, 0.0659], ["N", 0.8333, 0.1667, 0.0659], ["Ga", 0.0, 0.5, 0.1057], ["Ga", 0.1667, 0.8333, 0.1057], ["Ga", 0.0, 0.0, 0.1057], ["Ga", 0.1667, 0.3333, 0.1057], ["Ga", 0.3333, 0.6667, 0.1057], ["Ga", 0.3333, 0.1667, 0.1057], ["Ga", 0.5, 0.5, 0.1057], ["Ga", 0.6667, 0.8333, 0.1057], ["Ga", 0.5, 0.0, 0.1057], ["Ga", 0.6667, 0.3333, 0.1057], ["Ga", 0.8333, 0.6667, 0.1057], ["Ga", 0.8333, 0.1667, 0.1057], ["N", 0.1667, 0.6667, 0.1187], ["N", 0.3333, 1.0, 0.1187], ["N", 0.1667, 0.1667, 0.1187], ["N", 0.3333, 0.5, 0.1187], ["N", 0.5, 0.8333, 0.1187], ["N", 0.5, 0.3333, 0.1187], ["N", 0.6667, 0.6667, 0.1187], ["N", 0.8333, 1.0, 0.1187], ["N", 0.6667, 0.1667, 0.1187], ["N", 0.8333, 0.5, 0.1187], ["N", 0.0, 0.8333, 0.1187], ["N", 1.0, 0.3333, 0.1187], ["Ga", 0.1667, 0.6667, 0.1585], ["Ga", 0.3333, 1.0, 0.1585], ["Ga", 0.1667, 0.1667, 0.1585], ["Ga", 0.3333, 0.5, 0.1585], ["Ga", 0.5, 0.8333, 0.1585], ["Ga", 0.5, 0.3333, 0.1585], ["Ga", 0.6667, 0.6667, 0.1585], ["Ga", 0.8333, 1.0, 0.1585], ["Ga", 0.6667, 0.1667, 0.1585], ["Ga", 0.8333, 0.5, 0.1585], ["Ga", 0.0, 0.8333, 0.1585], ["Ga", 1.0, 0.3333, 0.1585], ["N", 0.0, 0.5, 0.1716], ["N", 0.1667, 0.8333, 0.1716], ["N", 0.0, 0.0, 0.1716], ["N", 0.1667, 0.3333, 0.1716], ["N", 0.3333, 0.6667, 0.1716], ["N", 0.3333, 0.1667, 0.1716], ["N", 0.5, 0.5, 0.1716], ["N", 0.6667, 0.8333, 0.1716], ["N", 0.5, 0.0, 0.1716], ["N", 0.6667, 0.3333, 0.1716], ["N", 0.8333, 0.6667, 0.1716], ["N", 0.8333, 0.1667, 0.1716], ["Ga", 0.0, 0.5, 0.2114], ["Ga", 0.1667, 0.8333, 0.2114], ["Ga", 0.0, 0.0, 0.2114], ["Ga", 0.1667, 0.3333, 0.2114], ["Ga", 0.3333, 0.6667, 0.2114], ["Ga", 0.3333, 0.1667, 0.2114], ["Ga", 0.5, 0.5, 0.2114], ["Ga", 0.6667, 0.8333, 0.2114], ["Ga", 0.5, 0.0, 0.2114], ["Ga", 0.6667, 0.3333, 0.2114], ["Ga", 0.8333, 0.6667, 0.2114], ["Ga", 0.8333, 0.1667, 0.2114], ["N", 0.1667, 0.6667, 0.2244], ["N", 0.3333, 1.0, 0.2244], ["N", 0.1667, 0.1667, 0.2244], ["N", 0.3333, 0.5, 0.2244], ["N", 0.5, 0.8333, 0.2244], ["N", 0.5, 0.3333, 0.2244], ["N", 0.6667, 0.6667, 0.2244], ["N", 0.8333, 1.0, 0.2244], ["N", 0.6667, 0.1667, 0.2244], ["N", 0.8333, 0.5, 0.2244], ["N", 0.0, 0.8333, 0.2244], ["N", 1.0, 0.3333, 0.2244], ["H", 0.3333, 1.0, 0.2452], ["H", 0.1667, 0.1667, 0.2452], ["H", 0.3333, 0.5, 0.2452], ["H", 0.5, 0.8333, 0.2452], ["H", 0.6667, 0.6667, 0.2452], ["H", 0.6667, 0.1667, 0.2452], ["H", 0.8333, 0.5, 0.2452], ["H", 0.0, 0.8333, 0.2452], ["H", 1.0, 0.3333, 0.2452], ["Ge", 0.9967, 0.1491, 0.9513], ["Ge", 0.191, 0.3565, 0.8447], ["O", 0.304, 0.398, 0.873], ["O", 0.8314, 0.6869, 0.6097], ["O", 0.0589, 0.8778, 0.9033], ["O", 0.8235, 0.8714, 0.7047], ["O", 0.8052, 0.1476, 0.8424], ["O", 0.6019, 0.7207, 0.852], ["O", 0.6495, 0.5818, 0.7677], ["O", 0.908, 0.5428, 0.7793], ["Ge", 0.1436, 0.6056, 0.8516], ["Ge", 0.8362, 0.5073, 0.9498], ["O", 0.5848, 0.4496, 0.8617], ["Hf", 0.954, 0.8065, 0.9365], ["O", 0.2737, 0.392, 0.8139], ["O", 0.9347, 0.0985, 0.7426], ["Ge", 0.5009, 0.2458, 0.9353], ["O", 0.6623, 0.3569, 0.957], ["O", 0.985, 0.3368, 0.6486], ["O", 0.3242, 0.6682, 0.8496], ["O", 0.6286, 0.925, 0.6517], ["Ge", 0.966, 0.2549, 0.7583], ["O", 0.9985, 0.9889, 0.9627], ["O", 0.843, 0.6864, 0.8703], ["O", 0.1155, 0.9901, 0.7334], ["O", 0.243, 0.2777, 0.7145], ["O", 0.0961, 0.901, 0.8465], ["Ge", 0.1498, 0.2905, 0.687], ["O", 0.473, 0.6805, 0.9024], ["O", 0.7788, 0.8081, 0.9232], ["O", 0.8396, 0.9457, 0.8732], ["Ge", 0.5427, 0.35, 0.6275], ["O", 0.163, 0.6197, 0.6473], ["O", 0.8491, 0.2947, 0.7417], ["O", 0.0999, 0.6753, 0.8794], ["O", 0.2544, 0.4349, 0.6659], ["O", 0.1299, 0.7978, 0.6057], ["Ge", 0.7614, 0.0959, 0.8077], ["O", 0.8375, 0.1725, 0.6054], ["O", 0.603, 0.0193, 0.7935], ["O", 0.1609, 0.8202, 0.9611], ["O", 0.5507, 0.1544, 0.912], ["Ge", 0.8974, 0.0563, 0.8455], ["O", 0.9403, 0.481, 0.61], ["O", 0.3526, 0.1847, 0.858], ["O", 0.3527, 0.1255, 0.6934], ["O", 0.674, 0.8256, 0.6071], ["Hf", 0.2279, 0.0691, 0.8274], ["O", 0.851, 0.1493, 0.9639], ["O", 0.0798, 0.4241, 0.8516], ["Ge", 0.7582, 0.7628, 0.6308], ["O", 0.8898, 0.6086, 0.9211], ["O", 0.7275, 0.6208, 0.8179], ["O", 0.1202, 0.0595, 0.7933], ["Ge", 0.688, 0.6235, 0.853], ["O", 0.9063, 0.2312, 0.792], ["O", 0.1974, 0.6132, 0.7905], ["O", 0.0124, 0.3038, 0.7016], ["O", 0.5212, 0.9235, 0.871], ["Hf", 0.2986, 0.5225, 0.7804], ["Ge", 0.8354, 0.9222, 0.7383], ["Ge", 0.8457, 0.2838, 0.7062], ["O", 0.1617, 0.9418, 0.652], ["O", 0.6623, 0.3273, 0.6071], ["Ge", 0.3371, 0.0678, 0.6603], ["O", 0.6362, 0.6841, 0.6569], ["O", 0.4613, 0.9305, 0.7451], ["O", 0.7072, 0.1138, 0.6977], ["Ge", 0.0774, 0.9387, 0.7677], ["O", 0.3519, 0.6986, 0.9604], ["O", 0.5065, 0.5395, 0.9614], ["Hf", 0.4749, 0.0794, 0.7742], ["O", 0.6598, 0.9684, 0.9183], ["O", 0.3804, 0.6309, 0.7463], ["O", 0.3729, 0.176, 0.9598], ["O", 0.1825, 0.4343, 0.6059], ["O", 0.5982, 0.4008, 0.6606], ["O", 0.3826, 0.1589, 0.7498], ["O", 0.0512, 0.6499, 0.8281], ["Ge", 0.5239, 0.9884, 0.9038], ["Ge", 0.0709, 0.6583, 0.7923], ["O", 0.0798, 0.0632, 0.607], ["O", 0.8902, 0.8458, 0.7642], ["Ge", 0.6643, 0.7275, 0.6923], ["Ge", 0.4744, 0.7424, 0.8698], ["Ge", 0.6233, 0.0683, 0.666], ["O", 0.3922, 0.7037, 0.6109], ["O", 0.6546, 0.8436, 0.9667], ["Ge", 0.0254, 0.7817, 0.873], ["O", 0.6094, 0.2778, 0.785], ["O", 0.3862, 0.1876, 0.6327], ["Ge", 0.8476, 0.3017, 0.6261], ["O", 0.8115, 0.9566, 0.8145], ["O", 0.888, 0.9038, 0.648], ["Hf", 0.5387, 0.7025, 0.9414], ["O", 0.4617, 0.3411, 0.9119], ["O", 0.542, 0.7731, 0.7036], ["O", 0.815, 0.4185, 0.6972], ["O", 0.4884, 0.6679, 0.7975], ["Ge", 0.3246, 0.8417, 0.9501], ["O", 0.9668, 0.1132, 0.9165], ["O", 0.1311, 0.8186, 0.776], ["O", 0.9529, 0.4657, 0.964], ["Ge", 0.5354, 0.8597, 0.6212], ["Ge", 0.2744, 0.1409, 0.7231], ["Hf", 0.7144, 0.4774, 0.7879], ["Ge", 0.1601, 0.463, 0.6402], ["Ge", 0.4229, 0.3364, 0.8768], ["O", 0.8805, 0.6339, 0.6611], ["Ge", 0.4969, 0.7995, 0.7373], ["O", 0.5289, 0.9985, 0.6065], ["O", 0.6672, 0.8507, 0.7545], ["O", 0.6801, 0.5838, 0.7039], ["Hf", 0.6771, 0.7428, 0.7905], ["O", 0.1409, 0.3664, 0.76], ["O", 0.1497, 0.2936, 0.9619], ["Ge", 0.7439, 0.5078, 0.6806], ["O", 0.3545, 0.864, 0.9153], ["O", 0.1097, 0.149, 0.6656], ["O", 0.0815, 0.1635, 0.8446], ["O", 0.4417, 0.9916, 0.6624], ["Ge", 0.0615, 0.0207, 0.6413], ["O", 0.47, 0.9862, 0.9637], ["O", 0.5029, 0.4622, 0.6094], ["O", 0.354, 0.0334, 0.8062], ["Ge", 0.8091, 0.9647, 0.9073], ["O", 0.7103, 0.2312, 0.6498], ["O", 0.839, 0.6544, 0.9674], ["Hf", 0.0268, 0.6659, 0.6336]]}, "structure_after_r2scan": {"lattice_angstrom": [[9.567, 5.524, 0.0], [-9.567, 5.524, 0.0], [0.0, 0.0, 49.148]], "sites_fractional": [["Ga", 0.9982, 0.4995, 0.5716], ["Ga", 0.1633, 0.8309, 0.5711], ["Ga", 0.0063, 0.0071, 0.573], ["Ga", 0.1662, 0.3442, 0.5738], ["Ga", 0.3385, 0.668, 0.5735], ["Ga", 0.3319, 0.1667, 0.5664], ["Ga", 0.5002, 0.4969, 0.5724], ["Ga", 0.6695, 0.8331, 0.5681], ["Ga", 0.5033, 0.0013, 0.57], ["Ga", 0.6701, 0.3354, 0.5694], ["Ga", 0.8333, 0.6701, 0.5712], ["Ga", 0.8326, 0.1679, 0.5695], ["N", 0.1694, 0.6647, 0.5591], ["N", 0.3321, 0.9992, 0.5584], ["N", 0.1696, 0.1767, 0.5587], ["N", 0.3376, 0.5022, 0.559], ["N", 0.5022, 0.8338, 0.557], ["N", 0.5006, 0.3316, 0.5576], ["N", 0.6648, 0.6633, 0.5578], ["N", 0.8381, 0.0021, 0.5582], ["N", 0.6659, 0.1685, 0.5565], ["N", 0.8344, 0.505, 0.5575], ["N", 0.9992, 0.8385, 0.558], ["N", 0.0001, 0.3359, 0.5576], ["Ga", 0.1674, 0.6655, 0.519], ["Ga", 0.3331, 0.9987, 0.5178], ["Ga", 0.1655, 0.1686, 0.5183], ["Ga", 0.3339, 0.5006, 0.5192], ["Ga", 0.4994, 0.8325, 0.5179], ["Ga", 0.501, 0.3344, 0.5176], ["Ga", 0.6663, 0.6654, 0.5181], ["Ga", 0.8347, 0.0006, 0.5182], ["Ga", 0.6666, 0.1668, 0.5176], ["Ga", 0.8343, 0.5014, 0.518], ["Ga", 0.9994, 0.8342, 0.5185], ["Ga", 0.0007, 0.3344, 0.5183], ["N", 0.0, 0.5, 0.505], ["N", 0.1667, 0.8333, 0.505], ["N", 0.0, 0.0, 0.505], ["N", 0.1667, 0.3333, 0.505], ["N", 0.3333, 0.6667, 0.505], ["N", 0.3333, 0.1667, 0.505], ["N", 0.5, 0.5, 0.505], ["N", 0.6667, 0.8333, 0.505], ["N", 0.5, 0.0, 0.505], ["N", 0.6667, 0.3333, 0.505], ["N", 0.8333, 0.6667, 0.505], ["N", 0.8333, 0.1667, 0.505], ["Ga", 0.0, 0.5, 0.4652], ["Ga", 0.1667, 0.8333, 0.4652], ["Ga", 0.0, 0.0, 0.4652], ["Ga", 0.1667, 0.3333, 0.4652], ["Ga", 0.3333, 0.6667, 0.4652], ["Ga", 0.3333, 0.1667, 0.4652], ["Ga", 0.5, 0.5, 0.4652], ["Ga", 0.6667, 0.8333, 0.4652], ["Ga", 0.5, 0.0, 0.4652], ["Ga", 0.6667, 0.3333, 0.4652], ["Ga", 0.8333, 0.6667, 0.4652], ["Ga", 0.8333, 0.1667, 0.4652], ["N", 0.1667, 0.6667, 0.4522], ["N", 0.3333, 1.0, 0.4522], ["N", 0.1667, 0.1667, 0.4522], ["N", 0.3333, 0.5, 0.4522], ["N", 0.5, 0.8333, 0.4522], ["N", 0.5, 0.3333, 0.4522], ["N", 0.6667, 0.6667, 0.4522], ["N", 0.8333, 1.0, 0.4522], ["N", 0.6667, 0.1667, 0.4522], ["N", 0.8333, 0.5, 0.4522], ["N", 0.0, 0.8333, 0.4522], ["N", 1.0, 0.3333, 0.4522], ["Ga", 0.1667, 0.6667, 0.4123], ["Ga", 0.3333, 1.0, 0.4123], ["Ga", 0.1667, 0.1667, 0.4123], ["Ga", 0.3333, 0.5, 0.4123], ["Ga", 0.5, 0.8333, 0.4123], ["Ga", 0.5, 0.3333, 0.4123], ["Ga", 0.6667, 0.6667, 0.4123], ["Ga", 0.8333, 1.0, 0.4123], ["Ga", 0.6667, 0.1667, 0.4123], ["Ga", 0.8333, 0.5, 0.4123], ["Ga", 0.0, 0.8333, 0.4123], ["Ga", 1.0, 0.3333, 0.4123], ["N", 0.0, 0.5, 0.3993], ["N", 0.1667, 0.8333, 0.3993], ["N", 0.0, 0.0, 0.3993], ["N", 0.1667, 0.3333, 0.3993], ["N", 0.3333, 0.6667, 0.3993], ["N", 0.3333, 0.1667, 0.3993], ["N", 0.5, 0.5, 0.3993], ["N", 0.6667, 0.8333, 0.3993], ["N", 0.5, 0.0, 0.3993], ["N", 0.6667, 0.3333, 0.3993], ["N", 0.8333, 0.6667, 0.3993], ["N", 0.8333, 0.1667, 0.3993], ["Ga", 0.0, 0.5, 0.3595], ["Ga", 0.1667, 0.8333, 0.3595], ["Ga", 0.0, 0.0, 0.3595], ["Ga", 0.1667, 0.3333, 0.3595], ["Ga", 0.3333, 0.6667, 0.3595], ["Ga", 0.3333, 0.1667, 0.3595], ["Ga", 0.5, 0.5, 0.3595], ["Ga", 0.6667, 0.8333, 0.3595], ["Ga", 0.5, 0.0, 0.3595], ["Ga", 0.6667, 0.3333, 0.3595], ["Ga", 0.8333, 0.6667, 0.3595], ["Ga", 0.8333, 0.1667, 0.3595], ["N", 0.1667, 0.6667, 0.3465], ["N", 0.3333, 1.0, 0.3465], ["N", 0.1667, 0.1667, 0.3465], ["N", 0.3333, 0.5, 0.3465], ["N", 0.5, 0.8333, 0.3465], ["N", 0.5, 0.3333, 0.3465], ["N", 0.6667, 0.6667, 0.3465], ["N", 0.8333, 1.0, 0.3465], ["N", 0.6667, 0.1667, 0.3465], ["N", 0.8333, 0.5, 0.3465], ["N", 0.0, 0.8333, 0.3465], ["N", 1.0, 0.3333, 0.3465], ["H", 0.3333, 1.0, 0.3257], ["H", 0.1667, 0.1667, 0.3257], ["H", 0.3333, 0.5, 0.3257], ["H", 0.5, 0.8333, 0.3257], ["H", 0.6667, 0.6667, 0.3257], ["H", 0.6667, 0.1667, 0.3257], ["H", 0.8333, 0.5, 0.3257], ["H", 0.0, 0.8333, 0.3257], ["H", 1.0, 0.3333, 0.3257], ["Ga", 0.9948, 0.4934, 0.0001], ["Ga", 0.1641, 0.8308, 0.0], ["Ga", 0.9996, 0.9959, 0.0012], ["Ga", 0.1649, 0.3286, 0.9986], ["Ga", 0.3345, 0.6665, 0.9994], ["Ga", 0.337, 0.1662, 0.9971], ["Ga", 0.501, 0.5038, 0.998], ["Ga", 0.6667, 0.8351, 0.0022], ["Ga", 0.4975, 0.996, 0.0004], ["Ga", 0.6628, 0.3314, 0.9994], ["Ga", 0.8293, 0.6637, 0.0039], ["Ga", 0.8347, 0.164, 0.9999], ["N", 0.1644, 0.6629, 0.012], ["N", 0.3302, 0.9991, 0.0128], ["N", 0.1702, 0.1638, 0.0122], ["N", 0.3308, 0.4978, 0.0115], ["N", 0.4964, 0.8314, 0.0144], ["N", 0.4995, 0.3351, 0.0115], ["N", 0.6639, 0.6655, 0.0142], ["N", 0.8359, 0.9994, 0.0144], ["N", 0.6659, 0.1663, 0.0115], ["N", 0.828, 0.4938, 0.0139], ["N", 0.0003, 0.8308, 0.0136], ["N", 0.0011, 0.3316, 0.0132], ["Ga", 0.1667, 0.6662, 0.0523], ["Ga", 0.3327, 0.0005, 0.0524], ["Ga", 0.1681, 0.1668, 0.0521], ["Ga", 0.3328, 0.4996, 0.0519], ["Ga", 0.4991, 0.833, 0.0533], ["Ga", 0.4996, 0.3338, 0.0519], ["Ga", 0.6652, 0.6662, 0.0533], ["Ga", 0.8339, 0.0001, 0.0533], ["Ga", 0.6668, 0.1668, 0.0522], ["Ga", 0.8325, 0.4982, 0.0533], ["Ga", 0.0009, 0.8339, 0.0533], ["Ga", 0.0007, 0.3331, 0.0526], ["N", 0.0, 0.5, 0.0659], ["N", 0.1667, 0.8333, 0.0659], ["N", 0.0, 0.0, 0.0659], ["N", 0.1667, 0.3333, 0.0659], ["N", 0.3333, 0.6667, 0.0659], ["N", 0.3333, 0.1667, 0.0659], ["N", 0.5, 0.5, 0.0659], ["N", 0.6667, 0.8333, 0.0659], ["N", 0.5, 0.0, 0.0659], ["N", 0.6667, 0.3333, 0.0659], ["N", 0.8333, 0.6667, 0.0659], ["N", 0.8333, 0.1667, 0.0659], ["Ga", 0.0, 0.5, 0.1057], ["Ga", 0.1667, 0.8333, 0.1057], ["Ga", 0.0, 0.0, 0.1057], ["Ga", 0.1667, 0.3333, 0.1057], ["Ga", 0.3333, 0.6667, 0.1057], ["Ga", 0.3333, 0.1667, 0.1057], ["Ga", 0.5, 0.5, 0.1057], ["Ga", 0.6667, 0.8333, 0.1057], ["Ga", 0.5, 0.0, 0.1057], ["Ga", 0.6667, 0.3333, 0.1057], ["Ga", 0.8333, 0.6667, 0.1057], ["Ga", 0.8333, 0.1667, 0.1057], ["N", 0.1667, 0.6667, 0.1187], ["N", 0.3333, 1.0, 0.1187], ["N", 0.1667, 0.1667, 0.1187], ["N", 0.3333, 0.5, 0.1187], ["N", 0.5, 0.8333, 0.1187], ["N", 0.5, 0.3333, 0.1187], ["N", 0.6667, 0.6667, 0.1187], ["N", 0.8333, 1.0, 0.1187], ["N", 0.6667, 0.1667, 0.1187], ["N", 0.8333, 0.5, 0.1187], ["N", 0.0, 0.8333, 0.1187], ["N", 1.0, 0.3333, 0.1187], ["Ga", 0.1667, 0.6667, 0.1585], ["Ga", 0.3333, 1.0, 0.1585], ["Ga", 0.1667, 0.1667, 0.1585], ["Ga", 0.3333, 0.5, 0.1585], ["Ga", 0.5, 0.8333, 0.1585], ["Ga", 0.5, 0.3333, 0.1585], ["Ga", 0.6667, 0.6667, 0.1585], ["Ga", 0.8333, 1.0, 0.1585], ["Ga", 0.6667, 0.1667, 0.1585], ["Ga", 0.8333, 0.5, 0.1585], ["Ga", 0.0, 0.8333, 0.1585], ["Ga", 1.0, 0.3333, 0.1585], ["N", 0.0, 0.5, 0.1716], ["N", 0.1667, 0.8333, 0.1716], ["N", 0.0, 0.0, 0.1716], ["N", 0.1667, 0.3333, 0.1716], ["N", 0.3333, 0.6667, 0.1716], ["N", 0.3333, 0.1667, 0.1716], ["N", 0.5, 0.5, 0.1716], ["N", 0.6667, 0.8333, 0.1716], ["N", 0.5, 0.0, 0.1716], ["N", 0.6667, 0.3333, 0.1716], ["N", 0.8333, 0.6667, 0.1716], ["N", 0.8333, 0.1667, 0.1716], ["Ga", 0.0, 0.5, 0.2114], ["Ga", 0.1667, 0.8333, 0.2114], ["Ga", 0.0, 0.0, 0.2114], ["Ga", 0.1667, 0.3333, 0.2114], ["Ga", 0.3333, 0.6667, 0.2114], ["Ga", 0.3333, 0.1667, 0.2114], ["Ga", 0.5, 0.5, 0.2114], ["Ga", 0.6667, 0.8333, 0.2114], ["Ga", 0.5, 0.0, 0.2114], ["Ga", 0.6667, 0.3333, 0.2114], ["Ga", 0.8333, 0.6667, 0.2114], ["Ga", 0.8333, 0.1667, 0.2114], ["N", 0.1667, 0.6667, 0.2244], ["N", 0.3333, 1.0, 0.2244], ["N", 0.1667, 0.1667, 0.2244], ["N", 0.3333, 0.5, 0.2244], ["N", 0.5, 0.8333, 0.2244], ["N", 0.5, 0.3333, 0.2244], ["N", 0.6667, 0.6667, 0.2244], ["N", 0.8333, 1.0, 0.2244], ["N", 0.6667, 0.1667, 0.2244], ["N", 0.8333, 0.5, 0.2244], ["N", 0.0, 0.8333, 0.2244], ["N", 1.0, 0.3333, 0.2244], ["H", 0.3333, 1.0, 0.2452], ["H", 0.1667, 0.1667, 0.2452], ["H", 0.3333, 0.5, 0.2452], ["H", 0.5, 0.8333, 0.2452], ["H", 0.6667, 0.6667, 0.2452], ["H", 0.6667, 0.1667, 0.2452], ["H", 0.8333, 0.5, 0.2452], ["H", 0.0, 0.8333, 0.2452], ["H", 1.0, 0.3333, 0.2452], ["Ge", 0.9964, 0.1475, 0.951], ["Ge", 0.1839, 0.355, 0.8438], ["O", 0.296, 0.3956, 0.8722], ["O", 0.8234, 0.6797, 0.6093], ["O", 0.0554, 0.8777, 0.9026], ["O", 0.8156, 0.8734, 0.7033], ["O", 0.7943, 0.1385, 0.8417], ["O", 0.5993, 0.7201, 0.8512], ["O", 0.6621, 0.5803, 0.7665], ["O", 0.9146, 0.5344, 0.7791], ["Ge", 0.1422, 0.6073, 0.851], ["Ge", 0.834, 0.5067, 0.9491], ["O", 0.5835, 0.4534, 0.8636], ["Hf", 0.9527, 0.8064, 0.9358], ["O", 0.2664, 0.3892, 0.8129], ["O", 0.9367, 0.1009, 0.7411], ["Ge", 0.4956, 0.2438, 0.9347], ["O", 0.6592, 0.3558, 0.9561], ["O", 0.9559, 0.3481, 0.6492], ["O", 0.322, 0.6651, 0.8495], ["O", 0.6128, 0.9175, 0.652], ["Ge", 0.955, 0.2508, 0.758], ["O", 0.9974, 0.9866, 0.9625], ["O", 0.8429, 0.688, 0.8692], ["O", 0.1185, 0.9889, 0.7314], ["O", 0.2214, 0.274, 0.7156], ["O", 0.0951, 0.9056, 0.8455], ["Ge", 0.1273, 0.2859, 0.6881], ["O", 0.4746, 0.6817, 0.9021], ["O", 0.7765, 0.8066, 0.9227], ["O", 0.8384, 0.9445, 0.8728], ["Ge", 0.5422, 0.3515, 0.6274], ["O", 0.1594, 0.6221, 0.6456], ["O", 0.8229, 0.2725, 0.7428], ["O", 0.1025, 0.6814, 0.8786], ["O", 0.2288, 0.4225, 0.6654], ["O", 0.1273, 0.8066, 0.6064], ["Ge", 0.7497, 0.0853, 0.8071], ["O", 0.8247, 0.177, 0.6058], ["O", 0.5913, 0.0124, 0.7929], ["O", 0.1612, 0.8185, 0.961], ["O", 0.5461, 0.1528, 0.9116], ["Ge", 0.8906, 0.0513, 0.8445], ["O", 0.9418, 0.4896, 0.6085], ["O", 0.3517, 0.1906, 0.8553], ["O", 0.3461, 0.1578, 0.6895], ["O", 0.6704, 0.8266, 0.6069], ["Hf", 0.2233, 0.0722, 0.8254], ["O", 0.8512, 0.1485, 0.9637], ["O", 0.0745, 0.4249, 0.8506], ["Ge", 0.7472, 0.754, 0.6299], ["O", 0.8892, 0.6079, 0.9204], ["O", 0.724, 0.6149, 0.8175], ["O", 0.1146, 0.0603, 0.7912], ["Ge", 0.686, 0.6235, 0.8526], ["O", 0.8987, 0.2169, 0.7919], ["O", 0.2117, 0.6315, 0.7919], ["O", 0.0006, 0.3182, 0.7024], ["O", 0.5175, 0.922, 0.8706], ["Hf", 0.2936, 0.5243, 0.7798], ["Ge", 0.8292, 0.9247, 0.7369], ["Ge", 0.8266, 0.2761, 0.7071], ["O", 0.1558, 0.9546, 0.6524], ["O", 0.6732, 0.3362, 0.6076], ["Ge", 0.333, 0.0742, 0.6591], ["O", 0.6241, 0.6791, 0.6559], ["O", 0.4595, 0.9342, 0.7433], ["O", 0.6995, 0.1042, 0.6972], ["Ge", 0.0743, 0.9393, 0.7657], ["O", 0.3509, 0.6953, 0.9603], ["O", 0.5064, 0.5346, 0.9613], ["Hf", 0.473, 0.0821, 0.7725], ["O", 0.6626, 0.9748, 0.9176], ["O", 0.3738, 0.6331, 0.7457], ["O", 0.3703, 0.1731, 0.9599], ["O", 0.1663, 0.4207, 0.607], ["O", 0.585, 0.3994, 0.6608], ["O", 0.3858, 0.1647, 0.7469], ["O", 0.0496, 0.6521, 0.8275], ["Ge", 0.5225, 0.9877, 0.9035], ["Ge", 0.0739, 0.6612, 0.7919], ["O", 0.0578, 0.0655, 0.6083], ["O", 0.8876, 0.8483, 0.7621], ["Ge", 0.657, 0.7288, 0.691], ["Ge", 0.4727, 0.7412, 0.8695], ["Ge", 0.6074, 0.0601, 0.6665], ["O", 0.3875, 0.6966, 0.6101], ["O", 0.6517, 0.8392, 0.9662], ["Ge", 0.0252, 0.7849, 0.8718], ["O", 0.6093, 0.2767, 0.7845], ["O", 0.3884, 0.185, 0.6296], ["Ge", 0.8199, 0.3034, 0.6254], ["O", 0.8028, 0.9476, 0.8139], ["O", 0.881, 0.8812, 0.6488], ["Hf", 0.5388, 0.6966, 0.9411], ["O", 0.446, 0.3311, 0.9114], ["O", 0.5334, 0.7717, 0.7025], ["O", 0.7756, 0.3993, 0.7013], ["O", 0.4891, 0.6565, 0.7957], ["Ge", 0.3246, 0.8389, 0.95], ["O", 0.9667, 0.1103, 0.9162], ["O", 0.1234, 0.8167, 0.7747], ["O", 0.9494, 0.4648, 0.9639], ["Ge", 0.5262, 0.8535, 0.621], ["Ge", 0.2711, 0.1468, 0.7215], ["Hf", 0.7213, 0.475, 0.7877], ["Ge", 0.1353, 0.4548, 0.6402], ["Ge", 0.4164, 0.3358, 0.876], ["O", 0.8708, 0.6112, 0.6612], ["Ge", 0.4918, 0.8004, 0.7363], ["O", 0.5169, 0.9914, 0.6066], ["O", 0.6616, 0.8492, 0.7535], ["O", 0.6717, 0.5866, 0.7034], ["Hf", 0.6784, 0.737, 0.7888], ["O", 0.1254, 0.3774, 0.76], ["O", 0.1492, 0.2922, 0.9618], ["Ge", 0.7304, 0.5008, 0.6815], ["O", 0.3541, 0.8621, 0.9153], ["O", 0.0566, 0.1384, 0.667], ["O", 0.0744, 0.1622, 0.8431], ["O", 0.4252, 0.9874, 0.665], ["Ge", 0.0451, 0.0217, 0.6424], ["O", 0.4692, 0.9837, 0.9638], ["O", 0.5099, 0.4666, 0.6089], ["O", 0.3477, 0.0362, 0.8037], ["Ge", 0.8076, 0.9638, 0.9068], ["O", 0.6831, 0.2201, 0.6498], ["O", 0.8363, 0.6534, 0.9667], ["Hf", 0.0195, 0.6655, 0.633]]}, "definitions": "The barrier for holes is the channel's valence edge less the insulator's, and that for electrons is the insulator's conduction edge less the channel's. By our own rule, the glass's valence edge passes over one filled level for every 20 anions, which in oxides usually puts it 0.2 to 0.7 eV under the highest, and with nitrogen can put it further. Its conduction edge passes over up to as many empty levels that are spread over fewer than ten atoms.", "run_times": ["r²SCAN and HSE06 on the channel's crystal (4 atoms): 11 s on 16 vCPUs (Intel Xeon).", "melt, quench and vibrations of the glass with PET-MAD, 6 runs (105 atoms): 1,583 to 1,987 s each on 4 vCPUs (AMD EPYC).", "r²SCAN relaxation of the glass in the DFT code, 6 runs (105 atoms): 256 to 707 s each on 16 vCPUs (Intel Xeon).", "levels of the glass in the DFT code, once with HSE06 and twice with dielectric-dependent PBE0, 6 runs (105 atoms): 606 to 902 s each on 16 vCPUs (Intel Xeon).", "melt and quench of the insulator on the channel with PET-MAD, 10 runs (297 atoms): 825 to 1,916 s each on 16 vCPUs (AMD EPYC, Intel Xeon).", "r²SCAN relaxation of the stack in the DFT code, 10 runs (387 atoms): 425 to 1,431 s each on 16 vCPUs (Intel Xeon)."]}